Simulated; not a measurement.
{"fragment": "acac", "formula": "C5H7O2", "abbreviations": {"acac": "acetylacetonate, C5H7O2"}, "face": "Cu(111)", "about": "Part of a network of reactions for the thermal atomic layer deposition of Cu on itself. The slab was cut from the crystal at rev-vdW-DF2's lattice (a = 3.608 Å), and is 6.2 Å thick, with its lowest 50% of atoms held. In rev-vdW-DF2's tests of this slab with Cl, CO and an adatom, a finer k-mesh than the energies' moved an energy of adsorption by up to 0.02 eV (1.4%), a wider cell (where the site was the same) by 0.03 eV (2.2%), and more held layers by 0.04 eV (3.0%), where the percentages are of those energies' mean size.", "method": "Plane-wave PAW DFT. rev-vdW-DF2 made the structures and vibrations, from starts that learned potentials proposed, and r²SCAN+rVV10, optB88-vdW and RPBE are single points on those structures. optB88-vdW is close kin to rev-vdW-DF2, so their agreement shows little, and RPBE has no dispersion, so it binds large fragments too weakly. A star marks what is adsorbed. Each fragment is alone in its cell on a clean face, where a film that grows is crowded and rough. Energies are electronic, with no zero-point energy unless they say so. The slab is Cu64, with its lowest 32 atoms held, in a cell of 0.90 nm² by 25 Å, with a dipole correction. Its k-mesh is 2×2 shifted for structures and 4×4 shifted for energies, which are extrapolated from a Gaussian smearing of 0.2 eV. Each energy had a search for lower electronic states. rev-vdW-DF2's also tested for a magnet, and the other methods have spin only where it found one. Free molecules and solids were relaxed in rev-vdW-DF2 too, in cells and meshes of their own, and each method has one cutoff for them and the slab. Atoms count as bonded within 1.22 times the sum of their covalent radii plus 0.1 Å, and hollows of different stacking aren't told apart. Wavenumbers are with the slab held still, so by the reduced mass the stretch of a bond to one of its atoms is too low, by up to about half where that atom is much the lighter.", "search": "The learned potential PET-MAD relaxed 112 starts, which were made by docking it at random sites. It then tried 96 changes to the lowest. Another learned potential relaxed 144 more starts. DFT relaxed 8 of the proposed structures. Its state came from none of those searches' starts, but from a second search or a saddle's descent.", "known_errors": ["Against 9 binding energies of H, O and small molecules on Ru, Rh and Ir, derived from measurements, the mean absolute error was 0.33 eV (29% of the mean size) in rev-vdW-DF2, 0.49 (43%) in r²SCAN+rVV10, 0.33 (29%) in optB88-vdW and 0.29 (25%) in RPBE. In rev-vdW-DF2, all of them were too strong. RPBE's error is mostly that of NH₃ and two alkanes, which it binds too weakly or not at all. In rev-vdW-DF2, 7 differences between them of over 0.2 eV (0.61 on average) were 25% off, and 100% had the right sign. So rev-vdW-DF2 missed our pass mark (0.2 eV and 25%, with differences under 50% off and 85% right in sign). Trends between faces are barely tested. No measured case had a halogen, a precursor or a large ligand, or was on Mo or a compound.", "A random 75 early fragments were searched again, about three times as hard and from another seed. In rev-vdW-DF2 that found a state over 0.1 eV lower (3% of a mean formation energy) in 6 of them, by at most 0.8 eV. The larger ones among them had had about 50 to 65 starts on PET-MAD, where later ones have 112."], "formation_energy_eV": {"reaction": "5 CH4(g) + 2 H2O(g) → acac* + 8.5 H2(g)", "rev-vdW-DF2": 5.02, "r²SCAN+rVV10": 5.29, "optB88-vdW": 4.75, "RPBE": 7.04, "range": "2.29 eV, 41% of their mean size (0.54 eV without RPBE)", "signs": "agree"}, "in_rev-vdW-DF2": {"bonded": "O to 2 Cu (×2)", "bonds_to_the_slab_Å": {"O6–Cu(s)": [2.07, 2.18], "O14–Cu(s)": [2.07, 2.19]}, "own_bonds_Å": {"C1–C5": 1.5, "C5–O6": 1.29, "C5–C7": 1.41, "C7–C9": 1.41, "C9–C10": 1.5, "C9–O14": 1.29}, "bader_charge_e": -0.69, "bader_charges_e": {"C1": 0.01, "C5": 0.74, "O6": -1.15, "C7": -0.05, "C9": 0.74, "C10": 0.01, "O14": -1.15}, "work_function_eV": {"clean": 5.02, "with_it": 3.96}, "d_band_centre_of_the_bonded_atoms_when_clean_eV": -2.44, "largest_move_of_a_slab_atom_Å": 0.1, "wavenumbers_cm-1": "23 43 60 85 104 122 138 142 163 187 260 375 415 507 524 621 636 774 920 925 997 1001 1004 1011 1178 1248 1328 1338 1342 1407 1410 1421 1424 1501 1506 2914 2915 2986 2986 3044 3045 3105", "poses_and_their_eV_above_it_on_the_structures_mesh": [["O to 2 Cu (×2)", 0.0], ["O to 2 Cu (×2)", 0.03], ["O to 1 Cu; O to 2 Cu", 0.05], ["O to 1 Cu (×2); C to 1 Cu", 0.09]], "structure_Å": "C1 0.00 0.00 3.55; H2 -0.38 1.03 3.61; H3 0.91 0.03 2.93; H4 0.27 -0.36 4.56; C5 -1.01 -0.88 2.88; O6 -1.47 -0.45 1.75; C7 -1.39 -2.10 3.45; H8 -0.95 -2.36 4.41; C9 -2.26 -3.05 2.87; C10 -2.50 -4.37 3.54; H11 -2.07 -5.16 2.91; H12 -3.58 -4.56 3.60; H13 -2.06 -4.43 4.54; O14 -2.86 -2.86 1.75; Cu(s) -0.80 0.57 0.08; Cu(s) -2.11 -1.68 0.06; Cu(s) -3.41 -3.94 0.08"}, "run_times": ["a search for a fragment's poses with the learned potential PET-MAD (78 atoms): 1,085 s on 16 vCPUs (Intel Xeon).", "relaxations with a learned potential, and not DFT (78 atoms): 31 s on one shared H100.", "rev-vdW-DF2 relaxation of a slab, 9 runs (64 to 78 atoms): 33 to 1,022 s each on 16 vCPUs (AMD EPYC, Intel Xeon).", "rev-vdW-DF2 single point on a slab, with a search for lower electronic states, 4 runs (64 to 78 atoms): 22 to 613 s each on 16 vCPUs (AMD EPYC, Intel Xeon).", "r²SCAN+rVV10 single point on a slab, with a search for lower electronic states, 2 runs (64 to 78 atoms): 210 to 235 s each on 16 vCPUs (AMD EPYC, Intel Xeon).", "optB88-vdW single point on a slab, with a search for lower electronic states, 2 runs (64 to 78 atoms): 65 to 73 s each on 16 vCPUs (AMD EPYC, Intel Xeon).", "RPBE single point on a slab, with a search for lower electronic states, 2 runs (64 to 78 atoms): 50 to 54 s each on 16 vCPUs (AMD EPYC).", "rev-vdW-DF2 force constants of an adsorbate by finite differences in the DFT code, 3 runs (78 atoms): 352 to 719 s each on 16 vCPUs (AMD EPYC, Intel Xeon)."]}